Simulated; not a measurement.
{"formula": "BaSrSnO4", "space_group": "Cmcm", "property": "infrared spectrum", "method": {"name": "r²SCAN, from the harmonic vibrations at Γ and the Born charges", "program": "dft", "known_error": "In our tests of r²SCAN on 200 measured infrared and Raman lines of 41 crystals, half of the frequencies were within 1.6% and nine in ten within 7%, soft ones worst, but no intensity was compared with a measurement."}, "notes": ["Only a few kinds of bond are examined in naming a mode's motion, so it may also stretch others.", "The lines are at their harmonic, transverse frequencies, and a negative one is imaginary. Stability away from Γ wasn't calculated. Intensities are areas, averaged over directions and for a mole of the formula as it's written. A relative one has the largest as 100, and is null where symmetry forbids the line. Brackets give the direction of the field that is absorbed. Only the main shares of the kinetic energy are given.", "The values leave out spin–orbit coupling.", "The remaining notes are on the crystal's structure and ground state.", "The gap in r²SCAN is typically 20 to 30% too narrow, by our tests."], "caution": "Some of these results are doubtful; see the notes after them.", "values": {"infrared_active_lines": 21, "strongest_line_cm-1": null, "as_calculated_for_the_unstable_structure": {"strongest_line_cm-1": 330, "its_intensity_km_per_mol": 602, "total_intensity_km_per_mol": 4922, "highest_polar_longitudinal_frequency_cm-1": 753, "lines": [{"frequency_cm-1": -53, "symmetry": "B1u (∥ c)", "relative_intensity": 9, "raman_active": false, "kinetic_energy": "O 76%, Sr 21%"}, {"frequency_cm-1": -42, "symmetry": "B3u (∥ a)", "relative_intensity": 17, "raman_active": false, "kinetic_energy": "O 60%, Sr 35%"}, {"frequency_cm-1": 67, "symmetry": "B1g", "relative_intensity": null, "raman_active": true, "kinetic_energy": "Sr 90%"}, {"frequency_cm-1": 67, "symmetry": "Au", "relative_intensity": null, "raman_active": false, "kinetic_energy": "O 100%"}, {"frequency_cm-1": 68, "symmetry": "B3g", "relative_intensity": null, "raman_active": true, "kinetic_energy": "Sr 87%"}, {"frequency_cm-1": 98, "symmetry": "B1g", "relative_intensity": null, "raman_active": true, "kinetic_energy": "Ba 97%"}, {"frequency_cm-1": 110, "symmetry": "B3g", "relative_intensity": null, "raman_active": true, "kinetic_energy": "Ba 95%"}, {"frequency_cm-1": 111, "symmetry": "B1u (∥ c)", "relative_intensity": 8, "raman_active": false, "kinetic_energy": "Sr 53%, O 30%, Ba 16%"}, {"frequency_cm-1": 116, "symmetry": "Ag", "relative_intensity": null, "raman_active": true, "kinetic_energy": "Ba 51%, Sr 42%"}, {"frequency_cm-1": 118, "symmetry": "B1u (∥ c)", "relative_intensity": 40, "raman_active": false, "kinetic_energy": "Ba 46%, Sn 27%, O 25%"}, {"frequency_cm-1": 125, "symmetry": "B3u (∥ a)", "relative_intensity": 36, "raman_active": false, "kinetic_energy": "Ba 41%, Sn 29%, O 26%"}, {"frequency_cm-1": 140, "symmetry": "B2u (∥ b)", "relative_intensity": 8, "raman_active": false, "kinetic_energy": "Sr 74%, Ba 22%"}, {"frequency_cm-1": 149, "symmetry": "B3u (∥ a)", "relative_intensity": 0, "raman_active": false, "kinetic_energy": "O 44%, Sr 37%, Ba 20%"}, {"frequency_cm-1": 165, "symmetry": "B2u (∥ b)", "relative_intensity": 40, "raman_active": false, "kinetic_energy": "Ba 44%, Sn 33%, O 19%"}, {"frequency_cm-1": 175, "symmetry": "Ag", "relative_intensity": null, "raman_active": true, "kinetic_energy": "Sr 56%, Ba 44%"}, {"frequency_cm-1": 196, "symmetry": "B1g", "relative_intensity": null, "raman_active": true, "kinetic_energy": "O 65%, Sn 30%"}, {"frequency_cm-1": 208, "symmetry": "Ag", "relative_intensity": null, "raman_active": true, "kinetic_energy": "Sn 86%"}, {"frequency_cm-1": 218, "symmetry": "B1u (∥ c)", "relative_intensity": 27, "raman_active": false, "kinetic_energy": "O 82%, Sn 16%"}, {"frequency_cm-1": 223, "symmetry": "B3g", "relative_intensity": null, "raman_active": true, "kinetic_energy": "O 57%, Sn 38%"}, {"frequency_cm-1": 229, "symmetry": "B3u (∥ a)", "relative_intensity": 44, "raman_active": false, "kinetic_energy": "O 82%, Sn 17%"}, {"frequency_cm-1": 244, "symmetry": "B3g", "relative_intensity": null, "raman_active": true, "kinetic_energy": "O 85%"}, {"frequency_cm-1": 245, "symmetry": "B1g", "relative_intensity": null, "raman_active": true, "kinetic_energy": "O 92%"}, {"frequency_cm-1": 260, "symmetry": "B1u (∥ c)", "relative_intensity": 95, "raman_active": false, "kinetic_energy": "O 78%, Sn 21%"}, {"frequency_cm-1": 263, "symmetry": "B3u (∥ a)", "relative_intensity": 89, "raman_active": false, "kinetic_energy": "O 79%, Sn 19%"}, {"frequency_cm-1": 267, "symmetry": "Au", "relative_intensity": null, "raman_active": false, "kinetic_energy": "O 100%"}, {"frequency_cm-1": 321, "symmetry": "B1g", "relative_intensity": null, "raman_active": true, "kinetic_energy": "Sn 61%, O 34%"}, {"frequency_cm-1": 330, "symmetry": "B2u (∥ b)", "relative_intensity": 100, "raman_active": false, "kinetic_energy": "O 70%, Sn 30%"}, {"frequency_cm-1": 333, "symmetry": "B3g", "relative_intensity": null, "raman_active": true, "kinetic_energy": "Sn 46%, O 46%"}, {"frequency_cm-1": 341, "symmetry": "B1u (∥ c)", "relative_intensity": 14, "raman_active": false, "kinetic_energy": "O 99%"}, {"frequency_cm-1": 348, "symmetry": "B3u (∥ a)", "relative_intensity": 6, "raman_active": false, "kinetic_energy": "O 98%"}, {"frequency_cm-1": 382, "symmetry": "B2u (∥ b)", "relative_intensity": 18, "raman_active": false, "kinetic_energy": "O 98%"}, {"frequency_cm-1": 456, "symmetry": "B2u (∥ b)", "relative_intensity": 14, "raman_active": false, "kinetic_energy": "O 99%", "motion": "stretches Sn–O"}, {"frequency_cm-1": 506, "symmetry": "Ag", "relative_intensity": null, "raman_active": true, "kinetic_energy": "O 94%", "motion": "stretches Sn–O"}, {"frequency_cm-1": 538, "symmetry": "B2u (∥ b)", "relative_intensity": 93, "raman_active": false, "kinetic_energy": "O 95%", "motion": "stretches Sn–O"}, {"frequency_cm-1": 547, "symmetry": "Au", "relative_intensity": null, "raman_active": false, "kinetic_energy": "O 100%", "motion": "stretches Sn–O"}, {"frequency_cm-1": 566, "symmetry": "Ag", "relative_intensity": null, "raman_active": true, "kinetic_energy": "O 97%", "motion": "stretches Sn–O"}, {"frequency_cm-1": 654, "symmetry": "B1u (∥ c)", "relative_intensity": 80, "raman_active": false, "kinetic_energy": "O 95%", "motion": "stretches Sn–O"}, {"frequency_cm-1": 654, "symmetry": "B3u (∥ a)", "relative_intensity": 80, "raman_active": false, "kinetic_energy": "O 95%", "motion": "stretches Sn–O"}, {"frequency_cm-1": 752, "symmetry": "B2u (∥ b)", "relative_intensity": 0, "raman_active": false, "kinetic_energy": "O 100%", "motion": "stretches Sn–O"}]}}, "structure": {"cell": {"a": 5.811, "b": 12.981, "c": 5.814}, "sites": [["Ba", "4c", 0, 0.1009, 0.25], ["Sr", "4c", 0, 0.3935, 0.25], ["Sn", "4c", 0, 0.7478, 0.25], ["O", "4c", 0, 0.5872, 0.25], ["O", "4c", 0, 0.9057, 0.25], ["O", "8d", 0.25, 0.25, 0]], "relaxed_in": "r²SCAN", "starting_structure": "a calculated one from the Alexandria database"}, "ground_state": {"method": "r²SCAN", "program": "dft", "energy_above_hull_meV_per_atom": 18, "magnetic_order": "none"}, "notes_on_the_results": {"notes": ["By symmetry, the optical modes are 5Ag + 5B1g + 5B3g, seen in Raman spectra alone; 7B1u + 7B2u + 7B3u, seen in infrared spectra alone; and 3Au, seen in neither.", "The second strongest line, at 260 cm⁻¹, is 95% as strong as the strongest, so a small error could make them change places. No line or strength counts as a value, since the structure is unstable.", "The Born charges, as means over directions and each element's atoms, are 2.66 for Ba, 2.48 for Sr, 4.12 for Sn and −2.32 for O. A line's dipole needn't follow from the mean Born charges, since their principal values run from −3.24 to −1.73 for O.", "An imaginary frequency means that in r²SCAN the crystal would distort along that vibration. Moving the atoms along the vibration at 53i cm⁻¹ would lower the space group to Cmc2_1."]}, "run_times": {"this_property": ["r²SCAN DFPT Γ-point phonons, permittivity and Born charges with their ground state (14 atoms, 48 k-points, further k-points of its own for the field's response): 29 s on 16 vCPUs (AMD EPYC)."]}}